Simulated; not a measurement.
{"series": "CH3N(C)CH* → CH3NC* + CH*, on the clean faces of conductors", "what_changes": "the face", "about": "These values are gathered from the members' own records, and the series may have further members that aren't given here. A pair of members is compared in the methods that have both. The methods disagree on it if two put it in opposite orders, each by more than any stated margin, and it's otherwise too close to tell if one is within that margin. Signs are counted likewise. A percentage is null where the mean size is within the margin. Agreement between methods doesn't show that they're right.", "quantities": [{"quantity": "the reaction's energy, in eV", "methods_and_checks": ["Plane-wave PAW DFT. rev-vdW-DF2 made the structures and vibrations, from starts that learned potentials proposed, and r²SCAN+rVV10, optB88-vdW and RPBE are single points on those structures. optB88-vdW is close kin to rev-vdW-DF2, so their agreement shows little, and RPBE has no dispersion, so it binds large fragments too weakly. A star marks what is adsorbed. Each fragment is alone in its cell on a clean face, where a film that grows is crowded and rough. Energies are electronic, with no zero-point energy unless they say so. Against 9 binding energies of H, O and small molecules on Ru, Rh and Ir, derived from measurements, the mean absolute error was 0.33 eV (29% of the mean size) in rev-vdW-DF2, 0.49 (43%) in r²SCAN+rVV10, 0.33 (29%) in optB88-vdW and 0.29 (25%) in RPBE. In rev-vdW-DF2, all of them were too strong. RPBE's error is mostly that of NH₃ and two alkanes, which it binds too weakly or not at all. In rev-vdW-DF2, 7 differences between them of over 0.2 eV (0.61 on average) were 25% off, and 100% had the right sign. So rev-vdW-DF2 missed our pass mark (0.2 eV and 25%, with differences under 50% off and 85% right in sign). Trends between faces are barely tested. No measured case had a halogen, a precursor or a large ligand, or was on Mo or a compound."], "members": [{"member": "Co(0001)", "rev-vdW-DF2": -0.52, "r²SCAN+rVV10": -0.38, "optB88-vdW": -0.61, "RPBE": -0.81}, {"member": "Ni(111)", "rev-vdW-DF2": -0.79, "r²SCAN+rVV10": -0.72, "optB88-vdW": -0.86, "RPBE": -1.06}, {"member": "Rh(111)", "rev-vdW-DF2": -0.78, "r²SCAN+rVV10": -0.86, "optB88-vdW": -0.77, "RPBE": -0.84}, {"member": "Ru(0001)", "rev-vdW-DF2": -0.71, "r²SCAN+rVV10": -0.79, "optB88-vdW": -0.76, "RPBE": -0.81}, {"member": "W(110)", "rev-vdW-DF2": -1.41, "r²SCAN+rVV10": -1.72, "optB88-vdW": -1.38, "RPBE": -1.43}], "agreement": {"margin": 0.05, "all methods but RPBE": {"on_each_member's_sign": {"agree": 5, "disagree": 0}, "on_each_pair's_order": {"agree": 7, "disagree": 2, "too_close_to_tell": 1}}, "all methods": {"on_each_member's_sign": {"agree": 5, "disagree": 0}, "on_each_pair's_order": {"agree": 5, "disagree": 2, "too_close_to_tell": 3}}, "r²SCAN+rVV10 against rev-vdW-DF2": {"on_each_member's_sign": {"agree": 5, "disagree": 0}, "on_each_pair's_order": {"agree": 8, "disagree": 1, "too_close_to_tell": 1}, "mean_difference": -0.052, "mean_absolute_difference_as_percent_of_the_mean_size": 16.2, "mean_absolute_difference_in_changes_between_members_as_percent_of_their_mean_size": 56.5}, "optB88-vdW against rev-vdW-DF2": {"on_each_member's_sign": {"agree": 5, "disagree": 0}, "on_each_pair's_order": {"agree": 8, "disagree": 0, "too_close_to_tell": 2}, "mean_difference": -0.034, "mean_absolute_difference_as_percent_of_the_mean_size": 5.9, "mean_absolute_difference_in_changes_between_members_as_percent_of_their_mean_size": 17.2}, "RPBE against rev-vdW-DF2": {"on_each_member's_sign": {"agree": 5, "disagree": 0}, "on_each_pair's_order": {"agree": 6, "disagree": 0, "too_close_to_tell": 4}, "mean_difference": -0.148, "mean_absolute_difference_as_percent_of_the_mean_size": 17.6, "mean_absolute_difference_in_changes_between_members_as_percent_of_their_mean_size": 40.3}}}, {"quantity": "the barrier, as the rise from the reactants to the highest of them, the top and the products, in eV", "methods_and_checks": ["Plane-wave PAW DFT. rev-vdW-DF2 made the structures and vibrations, from starts that learned potentials proposed, and r²SCAN+rVV10, optB88-vdW and RPBE are single points on those structures. optB88-vdW is close kin to rev-vdW-DF2, so their agreement shows little, and RPBE has no dispersion, so it binds large fragments too weakly. A star marks what is adsorbed. Each fragment is alone in its cell on a clean face, where a film that grows is crowded and rough. Energies are electronic, with no zero-point energy unless they say so. Against 15 barriers of small molecules on Ru, Rh, Ir and NiAl, derived from measurements (three are those of functionals that match molecular beams, one of them RPBE), the mean absolute error was 0.41 eV (46% of the mean size) in rev-vdW-DF2, 0.50 (55%) in r²SCAN+rVV10, 0.35 (39%) in optB88-vdW and 0.16 (18%) in RPBE. On average rev-vdW-DF2 put the 7 from the gas 0.56 eV (77%) too low, the 5 splittings on the surface 0.29 eV (31%) too low and the 3 recombinations 0.28 eV (22%) too high. In rev-vdW-DF2, 29 differences between them of over 0.2 eV (0.87 on average) were 58% off, and 86% had the right sign. So rev-vdW-DF2 missed our pass mark (0.2 eV and 25%, with differences under 50% off and 85% right in sign). RPBE met it. Trends between faces are barely tested. No measured case had a halogen, a precursor or a large ligand, or was on Mo or a silicide."], "members": [{"member": "Co(0001)", "rev-vdW-DF2": 0.42, "r²SCAN+rVV10": 0.57, "optB88-vdW": 0.41, "RPBE": 0.42}, {"member": "Ni(111)", "rev-vdW-DF2": 0.42, "r²SCAN+rVV10": 0.44, "optB88-vdW": 0.42, "RPBE": 0.44}, {"member": "Rh(111)", "rev-vdW-DF2": 0.55, "r²SCAN+rVV10": 0.51, "optB88-vdW": 0.64, "RPBE": 0.75}, {"member": "Ru(0001)", "rev-vdW-DF2": 0.43, "r²SCAN+rVV10": 0.46, "optB88-vdW": 0.43, "RPBE": 0.44}, {"member": "W(110)", "rev-vdW-DF2": 0.52, "r²SCAN+rVV10": 0.54, "optB88-vdW": 0.53, "RPBE": 0.52}], "agreement": {"margin": 0.05, "all methods but RPBE": {"on_each_member's_sign": {"agree": 5, "disagree": 0}, "on_each_pair's_order": {"agree": 3, "disagree": 1, "too_close_to_tell": 6}}, "all methods": {"on_each_member's_sign": {"agree": 5, "disagree": 0}, "on_each_pair's_order": {"agree": 3, "disagree": 1, "too_close_to_tell": 6}}, "r²SCAN+rVV10 against rev-vdW-DF2": {"on_each_member's_sign": {"agree": 5, "disagree": 0}, "on_each_pair's_order": {"agree": 3, "disagree": 1, "too_close_to_tell": 6}, "mean_difference": 0.036, "mean_absolute_difference_as_percent_of_the_mean_size": 11.1, "mean_absolute_difference_in_changes_between_members_as_percent_of_their_mean_size": 108.3}, "optB88-vdW against rev-vdW-DF2": {"on_each_member's_sign": {"agree": 5, "disagree": 0}, "on_each_pair's_order": {"agree": 6, "disagree": 0, "too_close_to_tell": 4}, "mean_difference": 0.018, "mean_absolute_difference_as_percent_of_the_mean_size": 4.7, "mean_absolute_difference_in_changes_between_members_as_percent_of_their_mean_size": 58.3}, "RPBE against rev-vdW-DF2": {"on_each_member's_sign": {"agree": 5, "disagree": 0}, "on_each_pair's_order": {"agree": 6, "disagree": 0, "too_close_to_tell": 4}, "mean_difference": 0.046, "mean_absolute_difference_as_percent_of_the_mean_size": 9.8, "mean_absolute_difference_in_changes_between_members_as_percent_of_their_mean_size": 116.7}}}]}